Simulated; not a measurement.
{"what": "Modifying a surface, as before an etch: added HF, on a rearranged form of hydroxylated α-Al₂O₃(1-102), with terminal OH and bridging OH", "coverage": "8 HF molecules in the cell, which is 6.6 per nm², or 8/5 for each (1×1) cell of the unreconstructed face", "series": "The coverage changes, through 1, 2, 4, 6 and 8 in the cell.", "method": "Plane-wave PAW DFT in our DFT code, with a smooth cutoff centred on 570 eV, a Γ-centred 2×2 mesh, a dipole correction, and Gaussian smearing of 0.02 eV, extrapolated to zero. Slabs and gases were relaxed in r²SCAN+rVV10. RPBE, rev-vdW-DF2 and HSE06 are single points on the r²SCAN+rVV10 structures and lattice, and of those only rev-vdW-DF2 has dispersion. The cell keeps the untreated lattice, so a modified layer can be strained. Energies have no zero-point, thermal or spin–orbit terms, and none is a barrier. Each slab's energy had a search for lower electronic states, spin-polarised ones included (a lighter one in HSE06). Each gas is the lowest of a few shapes, in each functional's own lowest spin, which needn't be the measured ground state.", "starting_surface": "Al₆₀H₂₀O₁₀₀, over 121.7 Å². The slab was cut from the bulk crystal, with 3 layers of five planes, of which the lowest is held. Water was split on it, at places that were sought with the learned potential PET-MAD and ranked in r²SCAN+rVV10. Its back has the same ending, which is held too. All that, and any count in its name, describes the surface as it was first made. A further search with nothing added, on learned potentials and then in DFT, found a rearranged form, which is the start here. Its energy against the first, in eV a cell, is -0.35 in r²SCAN+rVV10, +0.01 in RPBE and -0.27 in rev-vdW-DF2. Back bonds broken: none. New ones: none. It has 4 fewer OH and 2 more H₂O. A real surface needn't have this form.", "search": "Basin hopping with short anneals, on the learned potentials PET-MAD-XS and PET-MAD-S (1.6), which have no spin, tried 11,890 structures, with the added atoms on the surface, in its bonds and beneath it. The lowest from a search that began on the surface as it was first made was a start and a candidate too. The lowest structures with other added elements were also tried here, first on a learned potential. The surface's own atoms could move, but none was added or lost. A structure didn't count if a molecule had come off (but for a hydride that hydrogen bonds hold), if two like added atoms had bonded, if one lay among the held atoms, or if it stood over 6 Å above the starting top. DFT calculated 17 of them and relaxed 16, with PET-MAD-S choosing the optimiser's steps. The lowest in this cell needn't be the real surface's form, nor one that it can reach.", "known_errors": "This surface's values haven't been checked against measurements. On elemental metals, r²SCAN+rVV10 overbound 14 measured adatoms by a mean 12% of their bonds (0.41 eV), and RPBE erred by 5%. Against nine measured enthalpies of reactions among main-group gases, the bare electronic energies were off by a mean 2% (0.16 eV) in r²SCAN+rVV10, 8% in RPBE, 5% in rev-vdW-DF2 and 2% in HSE06. Against four of tungsten's fluorides, which also lack spin–orbit coupling, r²SCAN+rVV10 overbound by a mean 7% (0.9 eV). Removal energies haven't been checked against measurements, and aren't etch rates. They can jump by several eV between coverages, with how well the hole heals. Of about 1,600 whose remaining atoms another calculation also reached, a fifth were over 10% lower with the rest in its lowest known form. RPBE's removal energies can be far below the others'. In one test each on Si, TiN and HfO₂, relaxing the slabs in RPBE at its own volume raised them by 1, 5 and 19% (up to 0.65 eV), which closed under a fifth of that difference. A second search, twice as hard and from another seed, ended over 0.05 eV a cell above or below the first in 3 of 78 plain overlayers, and in 33 of 76 rebuilt layers. Those 33 differed by a median 3% of the mean reaction energy (0.04 eV), and four by over 10%. On the same structures and one k-point, VASP differed from our DFT code by a mean 0.7% in both 173 reaction energies (0.01 eV) and 100 removal energies (0.03 eV).", "lowest_structure_in_r²SCAN+rVV10": "The added atoms lie on the surface, and break none of its back bonds. Still whole: 0 of the 8 HF. Formed, and still on the surface: 3 H₂O.", "reaction_energies_eV (negative is downhill)": [{"reaction": "HF(g) → HF(surface, split or whole)", "mean_from_the_starting_surface": {"r²SCAN+rVV10": -1.94, "RPBE": -1.3, "rev-vdW-DF2": -1.72, "HSE06": -1.65}, "methods_on_its_sign": "they agree", "mean_from_6_to_8_in_the_cell": {"r²SCAN+rVV10": -1.14, "RPBE": -0.65, "rev-vdW-DF2": -0.98, "HSE06": -0.9}}], "taking_off_an_atom": {"about": "The energy to take one atom of the surface into the gas, alone or with ligands from within 5 Å. PET-MAD-S ranked up to 12 unlike atoms that have enough within that reach, mostly with only their own and the nearest others, and DFT relaxed what the easiest of those left behind. That had no further search, so each value is an upper bound on its reaction's energy in this cell. A lone atom was taken from a modified site. Bonds and moves are net changes, since a like atom can drop into the hole. Only these products were tried.", "from_this_surface": [{"leaves_as": "AlF₃(g)", "its_unpaired_electrons_in_r²SCAN+rVV10": 0, "energy_eV": {"r²SCAN+rVV10": 4.3, "RPBE": 2.64, "rev-vdW-DF2": 3.78, "HSE06": 3.57}, "methods_on_the_sign": "they agree", "bonds_cut": {"Al–O": 5, "Al–F": 2}, "net_bonds_gained_by_the_rest": {"Al–O": 2}, "its_ligands": "It had 1 of its 3 ligands, and took 2 from other atoms.", "atoms_tried": 10, "largest_move_of_the_rest_Å": 3.61}, {"leaves_as": "H₂O(g)", "its_unpaired_electrons_in_r²SCAN+rVV10": 0, "energy_eV": {"r²SCAN+rVV10": 0.72, "RPBE": 0.18, "rev-vdW-DF2": 0.62, "HSE06": 0.47}, "methods_on_the_sign": "they agree", "its_ligands": "It had 2 of its 2 ligands already.", "atoms_tried": 12, "largest_move_of_the_rest_Å": 0.39}]}, "the_modified_layer": {"about": "All in r²SCAN+rVV10, as means over each group. For the surface's own atoms, two numbers are the values before and after the modification. Bonds are judged by distance. A back bond joins two of the starting surface's atoms, other than H and terminal groups, and counts as broken once it's 25% longer or another atom has gone into it. ICOHP (more negative for a stronger covalent bond, and not a bond energy) and the bond order ICOBI come from our DFT code's own, still provisional projection, and compare only between bonds of the same elements. Bader's charges are left out where their basins are in doubt. Löwdin's depend on the projection, and show only trends.", "added_atoms": [{"atoms": "8 F, bonded to 1 Al", "height_over_those_Å": 1.6, "Bader_charge_e": -0.88, "Löwdin_charge_e": -0.54, "F–Al": {"length_Å": 1.723, "range_Å": [1.7, 1.75], "ICOHP_eV": -6.98, "ICOBI": 0.51}}, {"atoms": "8 H, bonded to 1 O", "height_over_those_Å": 0.65, "Bader_charge_e": 0.64, "Löwdin_charge_e": 0.41, "H–O": {"length_Å": 0.984, "range_Å": [0.97, 1.02], "ICOHP_eV": -9.07, "ICOBI": 0.73}}], "lowest_and_highest_added_atom_over_the_starting_top_Å": [-1.38, 0.54], "mean_distance_to_the_nearest_like_added_atom_Å": {"H": 2.7, "F": 2.85}, "the_surface's_atoms": [{"atoms": "8 Al, bonded to 1 F of the added atoms", "rise_Å": 0.09, "Bader_charge_e": [2.59, 2.61], "change_of_Löwdin_charge_e": 0.0, "back_bonds_an_atom": {"before": 5.0, "kept": 5.0}, "kept_back_bonds": {"to": "O", "length_Å": [1.896, 1.931], "ICOHP_eV": [-4.81, -4.4], "ICOBI": [0.432, 0.372]}}, {"atoms": "8 O, bonded to 1 H of the added atoms", "rise_Å": 0.3, "Bader_charge_e": [-1.62, -1.46], "change_of_Löwdin_charge_e": 0.15, "back_bonds_an_atom": {"before": 2.2, "kept": 2.2}, "kept_back_bonds": {"to": "Al", "length_Å": [1.848, 1.958], "ICOHP_eV": [-5.5, -4.12], "ICOBI": [0.492, 0.342]}}], "broken_back_bonds_in_the_cell": 0, "held_by_hydrogen_bonds_alone": {"H₂O": 3}}, "levels_eV": {"about": "The edges are the highest filled and lowest empty levels on the mesh, from the vacuum over the top face. The whole slab's are often states of its untreated back, so the upper half's take only levels with a third or more of their weight above about the starting slab's middle, and can jump by 1 eV or more as a level crosses that share. They are a thin slab's, which may be surface states, and aren't the bulk's ionisation energy or electron affinity.", "edges": {"r²SCAN+rVV10": {"before": {"whole_slab": [-6.41, -1.4], "upper_half": [-6.41, -1.4]}, "after": {"whole_slab": [-7.33, -2.23], "upper_half": [-7.33, -1.13]}}, "HSE06": {"before": {"whole_slab": [-7.22, -1.23], "upper_half": [-7.22, -1.23]}, "after": {"whole_slab": [-8.22, -2.16], "upper_half": [-8.22, -1.1]}}}, "rise_of_the_vacuum_level_over_the_held_atoms'_potential": {"r²SCAN+rVV10": 0.93, "RPBE": 0.92, "rev-vdW-DF2": 0.86, "HSE06": 1.01}}, "other_structures": {"others_that_r²SCAN+rVV10_relaxed_to_within_0.01_to_0.2_eV_a_cell": 7, "some_with_other_sites_or_bonds (which needn't be the next lowest)": [{"r²SCAN+rVV10_energy_above_this_one_eV_a_cell": 0.04, "added_atoms": "8 H bonded to 1 O; 6 F bonded to 1 Al; 2 F bonded to 2 Al. Broken bonds of the surface's own: 4. New ones: 1."}]}, "structure": {"about": "Relaxed in r²SCAN+rVV10, in Cartesian Å, and without its 115 deepest atoms.", "cell": [[10.798, 0.0, 0.0], [0.674, 11.272, 0.0], [0.0, 0.0, 33.0]], "added": ["H 6.37 10.13 15.83", "H 7.25 0.83 15.74", "F 8.40 6.83 14.54", "F 3.70 0.88 14.50", "F 10.36 0.29 14.49", "F 8.76 9.72 14.44", "F 1.61 4.69 14.44", "F 4.20 9.31 14.43", "F 5.99 2.64 14.42", "F 2.18 7.44 14.42", "H 5.98 0.02 14.10", "H 6.63 8.44 14.09", "H 10.57 9.07 13.93", "H 11.04 5.94 13.92", "H 3.90 6.85 13.90", "H 2.67 10.46 13.90"], "others": ["H 5.96 7.68 16.14", "O 6.61 8.29 15.80", "H 7.46 7.83 15.78", "O 6.37 11.08 15.63", "O 8.15 1.13 15.55", "H 8.68 0.32 15.52", "H 4.77 0.10 15.51", "H 10.60 2.01 14.76", "H 6.38 4.22 14.74", "H 0.50 3.45 14.72", "H 7.20 5.60 14.67", "O 6.30 5.20 14.57", "O 10.46 2.96 14.57", "H 8.31 1.61 14.11", "H 4.32 3.62 13.89", "O 4.11 4.28 13.20", "O 4.58 6.93 13.20", "O 10.76 6.53 13.20", "O 11.20 9.18 13.19", "O 6.54 8.82 13.18", "O 6.37 0.19 13.17", "O 8.30 2.03 13.16", "O 2.39 11.00 13.14", "O 8.77 4.68 13.06", "O 2.13 2.45 13.04", "Al 8.89 6.50 12.89", "Al 3.18 1.03 12.89", "Al 1.51 7.67 12.87", "Al 2.23 4.26 12.87", "Al 8.12 9.94 12.87", "Al 4.70 8.90 12.85", "Al 11.34 11.13 12.85", "Al 9.78 3.24 12.83", "Al 6.47 2.11 12.83", "Al 5.65 5.43 12.80", "O 8.83 8.28 12.16", "O 7.10 6.34 12.15", "O 9.58 10.81 12.13", "O 2.21 6.03 12.13", "O 4.71 1.82 12.12", "O 4.63 10.59 12.11", "O 10.55 1.55 12.11", "O 2.95 8.56 12.10", "O 6.36 3.82 12.09", "O 0.49 4.07 12.08", "Al 7.92 4.62 11.40", "Al 1.28 2.37 11.40", "Al 5.44 0.12 11.40", "Al 7.02 8.01 11.39", "Al 8.77 1.24 11.38", "Al 10.31 9.11 11.38", "Al 3.68 6.88 11.36", "Al 2.84 10.28 11.36", "Al 0.38 5.75 11.35", "Al 4.55 3.49 11.34", "O 7.22 9.92 11.07", "O 5.18 8.11 11.07", "O 0.61 7.66 11.06", "O 1.00 10.35 11.06", "O 4.77 5.42 11.06", "O 6.94 1.34 11.05", "O 8.95 3.13 11.01", "O 2.34 0.88 11.01", "O 9.38 5.90 11.01", "O 2.77 3.64 10.99"]}, "second_code": {"method": "r²SCAN+rVV10 single points on the same structures, in our DFT code and in VASP (600 eV), in eV. Both use one k-point, so they compare the codes and aren't converged values.", "HF(g) → HF(surface, split or whole)": {"our DFT code": -1.94, "VASP": -1.95}, "taking off AlF₃(g)": {"our DFT code": 4.31, "VASP": 4.36}}, "run_times": ["r²SCAN+rVV10 relaxation of the starting surface in our DFT code, with other functionals' single points, 2 runs (180 atoms): 586 to 1,087 s each on 16 vCPUs (AMD EPYC, AMD EPYC 9755).", "r²SCAN+rVV10 relaxations of a gas in our DFT code, with other functionals' single points, 3 runs (2 to 4 atoms): 85 to 1,851 s each on 8 vCPUs (AMD EPYC).", "r²SCAN+rVV10 relaxations with the treatment undone, in our DFT code (180 atoms): 217 s on 16 vCPUs (AMD EPYC 9755).", "HSE06 single points in our DFT code, from r²SCAN+rVV10's states, 2 runs (180 to 196 atoms): 42 to 99 s each on one H100.", "basin hopping on the learned potentials PET-MAD-XS and PET-MAD-S (1.6), 2 runs (196 atoms): 9,600 to 9,711 s each on 16 vCPUs (AMD EPYC, Intel Xeon).", "r²SCAN+rVV10 relaxations of a coverage's candidates in our DFT code, with other functionals' single points (196 atoms): 6,193 s on 16 vCPUs (AMD EPYC 9755).", "relaxations with a learned potential, and not DFT, 2 runs (196 atoms): 2 s each on one shared H100.", "r²SCAN+rVV10 relaxations of the surfaces that products leave behind, in our DFT code, with other functionals' single points (192 atoms): 4,576 s on 16 vCPUs (AMD EPYC 9755).", "single point with r²SCAN+rVV10 in our DFT code, 3 runs (180 to 196 atoms): 99 to 127 s each on 16 vCPUs (AMD EPYC 9755)."]}